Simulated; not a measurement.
{"formula": "FrRuS2", "space_group": "Immm", "property": "refractive index and optical absorption", "method": {"name": "r²SCAN+rVV10 by independent particles, moved to HSE06's gap, without excitons, local fields, phonons or spin–orbit coupling", "program": "dft", "known_error": "We have no test on magnets, and in our tests on 54 other crystals with direct gaps over 1.2 eV, it missed the refractive index measured below the gap by 3% on average."}, "notes": ["Spin–orbit coupling, which is left out, may change the gap and this spectrum.", "The onsets share the error of HSE06's gap. In our one test on a magnet of a 4d or 5d metal HSE06's gap was about 2 eV wider than the measured one, and in 44 magnetic insulators of 3d metals it missed by 0.7 eV on average.", "The remaining notes are on the crystal's structure and ground state.", "Nearly all the compounds of Fr from which the hull is built are copies of like elements' compounds, so a missing competing phase is likelier than usual.", "The magnetic orders were compared without spin–orbit coupling, which is strong on Ru, and can change which is lowest.", "r²SCAN+rVV10 can choose the wrong magnetic order, or give one to a crystal that really has none."], "caution": "Some of these results are doubtful; see the notes after them.", "structure": {"cell": {"a": 5.419, "b": 7.121, "c": 12.092}, "sites": [["Fr", "4i", 0, 0, 0.3322], ["Ru", "4e", 0.2494, 0, 0], ["S", "4g", 0, 0.2528, 0], ["S", "4j", 0.5, 0, 0.1493]], "relaxed_in": "r²SCAN+rVV10", "starting_structure": "a guess, made by putting other elements into another crystal's structure, with its cell estimated from like compounds, by learned potentials and a fit to DFT's volumes"}, "values": {"refractive_index_at_long_wavelengths": 2.92, "electronic_permittivity": 8.75, "refractive_index_at_589_nm": 2.81, "refractive_index_at_589_nm_by_polarisation": {"along a": 3.91, "along b": 2.22, "along c": 2.29}, "birefringence_at_long_wavelengths": 1.157, "birefringence_at_589_nm": 1.695, "abbe_number": null, "onset_of_direct_absorption_at_1_per_μm_eV": 1.19, "onset_above_band_gap_eV": 0.21, "onset_of_direct_absorption_at_10_per_μm_eV": 1.28, "direct_absorption_at_589_nm_per_μm": 19, "efficiency_of_an_ideal_solar_cell_0.5_μm_thick_by_direct_absorption_percent": 25.3}, "ground_state": {"method": "r²SCAN+rVV10", "program": "dft", "energy_above_hull_meV_per_atom": 69, "magnetic_order": "antiferromagnetic"}, "notes_on_the_results": {"notes": ["Every transition is moved up by 0.95 eV, which makes the least direct gap 1.19 eV, as in HSE06. The band gap in HSE06 is 0.98 eV, and without phonons nothing is absorbed between the two.", "The transition across r²SCAN+rVV10's least direct gap is weak: its Kane energy 2|p|²/m is 0.02 eV, as a mean over polarisations (0.00 along a, 0.05 along b and 0.02 along c). No transition at that point up to 3.0 eV higher has a mean Kane energy of 1 eV. But absorption is strong just above that gap, so the transition across the least direct gap doesn't describe the edge.", "The polarisations' onsets lie close together: their spread, from where one reaches 1 per μm to where all do, is 0.05 eV.", "Up to 8 eV, the mean ε₂, smoothed by 0.1 eV, has 5 peaks, of which the lowest in energy and the most prominent are 6.1 at 1.4 eV, 9.4 at 2.7 eV, 8.0 at 4.1 eV and 6.4 at 6.4 eV.", "Light of 589 nm lies above the direct gap, so the index there is the real part of a complex one, which we haven't tested and which can change fast with the wavelength. The mean index rises by 0.0290 from 656 to 486 nm, for an Abbe number of 62.1, which doesn't count, since the crystal absorbs at or near those wavelengths.", "The mean indices, the absorption, its onsets and the efficiency are from n and k averaged over the three principal polarisations, whose permittivities are the eigenvalues of the complex tensor. The electronic permittivity is the mean of those eigenvalues in the static limit, and so needn't be the mean index squared. At 589 nm the three polarisations have indices of 2.22, 2.29 and 3.91, and coefficients 4πk/λ of 3.8, 1.2 and 53 per μm. Where the polarisations differ much, a real film or powder can be far from their mean, depending on its grains' size and orientation.", "Sunlight (AM1.5G) offers 49.5 mA/cm² above the band gap of 0.98 eV, of which a film 500 nm thick on a mirror, with no reflection at its front, absorbs 40.2 by direct transitions. With only the radiative loss of a perfect absorber with that gap, a film's efficiency would be 25.3%. That is as uncertain as the absorption near the edge.", "The shift exceeds the gap that it corrects, so the strength of the absorption near the edge is uncertain. Where that absorption is strong, the index is uncertain too, even at long wavelengths. In a magnet one shift for all transitions is crude, and those within an ion's own shell, which colour many such crystals, are missing.", "The order of its spins splits polarisations that the given structure makes alike, so the spread of the onsets is unsure, and the birefringence may owe something to that order.", "HSE06 can hold up moments and open a false gap in a compound of a 4d or 5d metal that is really a metal, as many ruthenates and molybdates are.", "The remaining notes are on the crystal's structure and ground state.", "Calculated moments can open a gap as narrow as this crystal's in one that is really a metal, as r²SCAN's do in TaSe₂, though a real gap may also be wider."]}, "run_times": {"this_property": ["HSE06 single point with band energies, 2 runs (16 atoms, 15 k-points, bands at 3 k-points, spin-polarised): 49 to 65 s each on 32 vCPUs (Intel Xeon).", "PBEsol+U single point, 2 runs (16 atoms, 5 k-points, spin-polarised): 20 to 21 s each on 4 vCPUs (Intel Xeon).", "PBEsol+U search for the lowest filling of the orbitals (16 atoms, 5 k-points, spin-polarised, light settings): 14 s on 4 vCPUs (Intel Xeon).", "r²SCAN+rVV10 single point with independent-particle optics, 2 runs (16 atoms, 160 k-points, spin-polarised): 98 s (1 k-point for the optics, 41 empty bands) and 1.8 h (103 empty bands, k·p interpolation between the k-points) on 16 vCPUs (Intel Xeon).", "Together these used 30 vCPU-hours."]}}